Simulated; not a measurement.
{"formula": "Cs2KCuCl6", "space_group": "Fm-3m", "property": "relaxed structure and formation energy", "method": {"name": "r²SCAN+rVV10", "program": "dft"}, "notes": ["A learned potential took the relaxation's first steps, and DFT finished it. No distortion of lower symmetry was looked for, except any that an order of spins or orbitals brings, so the crystal may be unstable against one.", "The hull is built from a list of measured and predicted phases of these elements, in the same method. Most of those were relaxed by a learned potential and then loosely by DFT, which in a few left the potential's cell as it was.", "In our tests the cohesive energies of 22 transition metals missed by 0.4 eV per atom on average, and a compound carries its elements' errors in proportion.", "The formation energy is relative to bcc Cs, bcc K, fcc Cu and Cl₂ molecules.", "Our list of phases has no other structure of this formula, so none was compared.", "Its gap is called direct or indirect in the zone of the magnetic cell, which is twice as large as the crystal's primitive cell and folds its bands.", "Without a U, the gap in r²SCAN+rVV10 of a compound with moments on an open d shell can be several times too narrow.", "r²SCAN+rVV10 can choose the wrong magnetic order, or give one to a crystal that really has none."], "values": {"formation_energy_eV_per_atom": -1.68, "energy_above_hull_meV_per_atom": 21, "cohesive_energy_eV_per_atom": 3.13, "band_gap_eV": 0.94, "gap_is_direct": false, "least_direct_gap_eV": 0.98, "density_g_per_cm3": 3.3, "volume_Å3_per_atom": 29.23, "magnetic_order": "antiferromagnetic", "kind_of_order_is_decided_in_this_method": true, "net_moment_μB_per_formula_unit": 0.0, "dimensions_of_bonding": 3, "is_polar": false, "nearest_neighbours_Å": {"Cu–Cl": 2.34, "K–Cl": 2.93, "Cs–Cl": 3.74}, "neighbours": {"Cs": "12 Cl at 3.74 Å [CsCl₁₂ cuboctahedron]", "K": "6 Cl at 2.93 Å [KCl₆ octahedron]", "Cu": "6 Cl at 2.34 Å [CuCl₆ octahedron]", "Cl": "1 Cu at 2.34 Å, 1 K at 2.93 Å and 4 Cs at 3.74 Å"}, "lowest_mixture_of_other_formulas": [{"formula": "Cs2CuCl4", "space_group": "Cmce", "share_of_atoms": 0.467, "formation_energy_eV_per_atom": -1.732, "structure_is_by_analogy": true}, {"formula": "Cs2CuCl7", "space_group": "I4/mmm", "share_of_atoms": 0.333, "formation_energy_eV_per_atom": -1.306, "structure_is_by_analogy": true}, {"formula": "KCl", "space_group": "Fm-3m", "share_of_atoms": 0.2, "formation_energy_eV_per_atom": -2.288, "structure_is_from": "the Materials Project"}], "energy_above_that_mixture_meV_per_atom": 21}, "structure": {"cell": {"a": 10.535}, "sites": [["Cs", "8c", 0.25, 0.25, 0.25], ["K", "4a", 0, 0, 0], ["Cu", "4b", 0.5, 0.5, 0.5], ["Cl", "24e", 0.2779, 0, 0]], "relaxed_in": "r²SCAN+rVV10", "before_relaxation": {"source": "a calculated one from the Alexandria database", "space_group": "Fm-3m", "cell": {"a": 10.81}, "sites": [["Cs", "8c", 0.25, 0.25, 0.25], ["K", "4a", 0, 0, 0], ["Cu", "4b", 0.5, 0.5, 0.5], ["Cl", "24e", 0.28, 0, 0]]}}, "notes_on_the_results": {"notes": ["The Cs₂CuCl₄ in the mixture lies 13 meV per atom below a measured form, which is in space group Pnma (COD 4124510)."], "on_the_method": {"known_error": "On compounds with a large volume per atom in our tests, it missed measured formation enthalpies by 0.06 eV per atom and volumes by 1.7% on average. Its competing phases and elements may have used any of our builds. Put on one zero, their energies agreed within 0.13 meV per atom in nine of ten, but about one magnetic run in fifty ended in another state."}}, "run_times": {"relaxation_and_ground_state": ["The learned potential PET-MAD, first guess at the structure, which DFT may not use (10 atoms): 12 s on 4 vCPUs (AMD EPYC).", "r²SCAN+rVV10 single point, 6 runs: from 5 s (10 atoms, 4×4×4 k-mesh, light settings) to 37 s (20 atoms, 32 k-points, spin-polarised, light settings) on 4 vCPUs, summing to 91 s.", "r²SCAN+rVV10 single point, 2 runs (20 atoms, spin-polarised): 13 s (32 k-points, light settings) and 17 s (64 k-points) on 16 vCPUs (Intel Xeon).", "r²SCAN+rVV10 relaxation (10 atoms, 4×4×4 k-mesh, spin-polarised, 5 steps): 10 s on 16 vCPUs (Intel Xeon).", "r²SCAN+rVV10 single point with band energies, 2 runs (20 atoms, 64 k-points, spin-polarised): 25 s (bands at 48 k-points) and 35 s (bands at 40 k-points) on 16 vCPUs (Intel Xeon).", "Together these used 34 vCPU-minutes."]}}